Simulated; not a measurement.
{"material": "amorphous Sm₀.₇Nb₀.₃O₁.₈ on 4H-SiC", "family": "amorphous insulators on GaN and silicon carbide", "design": {"channel": "4H-SiC", "host": "Sm", "guest": "Nb", "share": 0.3, "nitrogen": 0}, "what": "one periodic stack of amorphous Sm₀.₇Nb₀.₃O₁.₈ and 4H-SiC(0001), with two interfaces", "formula": "Nb9Sm21C120H24O66Si120", "method": "Quenched from the melt with the learned potential PET-MAD, and partly relaxed in r²SCAN (our DFT code) with the channel's inner planes held. The barriers use this stack's line-up, HSE06 edges for the channel, and dielectric-dependent PBE0 edges for the vibrating glass. The channel is two mirrored halves, whose backs are capped with hydrogen and face each other across a gap.", "check_against_measurements": {"summary": "Barriers for holes were compared with 18 photoemission values from three groups, mostly of simple oxides on GaN. A change of insulator within one group's values was 0.63 eV off, against 1.03 eV for predicting no change, but among the metal oxides alone it was hardly better than predicting no change. Barriers for electrons failed the same check (1.6 eV off, no better than no change), and oxynitrides, the interface's own dipole and the other properties are unchecked.", "properties": {"barrier for holes": {"bar": "missed, with an error in a change of 0.63 eV, where 0.5 was allowed and predicting no change gives 1.03", "least_change_taken_as_resolved": "0.65 eV"}}, "failed": {"barrier for electrons": "an error in a change of 1.63 eV, against a bar of 0.50 and 1.60 for predicting no change"}}, "known_limit": "Against 12 measured cases on GaN and SiC, ten of this method's conduction edges were within about 0.8 eV, as often high as low. MgO's was about 3 eV too low, and that of an oxide of Al and Ti 1.5 eV too high. So a change in the barrier for electrons between insulators was no better than predicting none. Where our DFT code holds a lanthanide's 4f shell in the core, it uses pslibrary's PAW files with an added f projector. That projector was set by agreement with VASP, so a repeat in VASP isn't wholly independent.", "caveats": ["The learned potential treated Sm as Y. DFT has Sm with its 4f shell in the core, so the edges leave out any 4f levels.", "By our own rule, a cell is partly crystallised if its cations' strongest Bragg peak is over half a perfect crystal's. Glassy ones have 0.15 to 0.4 of it, and some lie between.", "The hybrid's gaps of these glasses can miss those of real films by about 2 eV either way. Silica's is 9.9 eV against a measured 8.9 (Afanas'ev and Stesmans, 2000), and MgO's barriers on GaN are 2.3 eV for holes and 0.1 for electrons, against a measured 1.2 and 2.8 (Supardan and colleagues, 2019)."], "quench_ps": 13.8, "partly_crystallised": false, "strongest_bragg_peak_of_the_cations": 0.327, "barriers_ev": {"electrons": -0.279, "holes": 2.523}, "r2scan_gap_at_one_k_point_ev": 2.015, "largest_force_left_ev_angstrom": 0.237, "structure_from_learned_potential": {"lattice_angstrom": [[9.228, 5.328, 0.0], [-9.228, 5.328, 0.0], [0.0, 0.0, 44.518]], "sites_fractional": [["Si", 0.0042, 0.5019, 0.6153], ["Si", 0.1631, 0.8317, 0.6156], ["Si", 0.0055, 0.0063, 0.6156], ["Si", 0.1728, 0.3359, 0.6177], ["Si", 0.3341, 0.6695, 0.615], ["Si", 0.3331, 0.1661, 0.6152], ["Si", 0.5048, 0.5087, 0.6164], ["Si", 0.6655, 0.8358, 0.6145], ["Si", 0.504, 0.0065, 0.6153], ["Si", 0.6733, 0.3425, 0.6174], ["Si", 0.8352, 0.6742, 0.6143], ["Si", 0.8354, 0.1677, 0.6178], ["C", 0.1683, 0.6683, 0.6011], ["C", 0.3335, 0.9998, 0.6016], ["C", 0.1703, 0.1714, 0.6013], ["C", 0.3358, 0.503, 0.6019], ["C", 0.5004, 0.8371, 0.6014], ["C", 0.5029, 0.3378, 0.6031], ["C", 0.6678, 0.6709, 0.6007], ["C", 0.8344, 0.0018, 0.602], ["C", 0.6711, 0.1736, 0.6023], ["C", 0.8376, 0.506, 0.6018], ["C", 0.0017, 0.8379, 0.6008], ["C", 0.0037, 0.3337, 0.6028], ["Si", 0.1669, 0.6668, 0.5589], ["Si", 0.3332, 0.9998, 0.5592], ["Si", 0.1671, 0.1678, 0.5592], ["Si", 0.3333, 0.5, 0.5594], ["Si", 0.4999, 0.834, 0.5589], ["Si", 0.5006, 0.3341, 0.5598], ["Si", 0.6666, 0.6672, 0.5587], ["Si", 0.8334, 0.0005, 0.5594], ["Si", 0.6677, 0.1683, 0.5597], ["Si", 0.8338, 0.5006, 0.5593], ["Si", 0.0003, 0.8342, 0.5588], ["Si", 0.0006, 0.3329, 0.5598], ["C", 0.1667, 0.5, 0.545], ["C", 0.3333, 0.8333, 0.545], ["C", 0.1667, 1.0, 0.545], ["C", 0.3333, 0.3333, 0.545], ["C", 0.5, 0.6667, 0.545], ["C", 0.5, 0.1667, 0.545], ["C", 0.6667, 0.5, 0.545], ["C", 0.8333, 0.8333, 0.545], ["C", 0.6667, 1.0, 0.545], ["C", 0.8333, 0.3333, 0.545], ["C", 0.0, 0.6667, 0.545], ["C", 0.0, 0.1667, 0.545], ["Si", 0.1667, 0.5, 0.5025], ["Si", 0.3333, 0.8333, 0.5025], ["Si", 0.1667, 1.0, 0.5025], ["Si", 0.3333, 0.3333, 0.5025], ["Si", 0.5, 0.6667, 0.5025], ["Si", 0.5, 0.1667, 0.5025], ["Si", 0.6667, 0.5, 0.5025], ["Si", 0.8333, 0.8333, 0.5025], ["Si", 0.6667, 1.0, 0.5025], ["Si", 0.8333, 0.3333, 0.5025], ["Si", 0.0, 0.6667, 0.5025], ["Si", 0.0, 0.1667, 0.5025], ["C", 0.1667, 0.6667, 0.4883], ["C", 0.3333, 0.0, 0.4883], ["C", 0.1667, 0.1667, 0.4883], ["C", 0.3333, 0.5, 0.4883], ["C", 0.5, 0.8333, 0.4883], ["C", 0.5, 0.3333, 0.4883], ["C", 0.6667, 0.6667, 0.4883], ["C", 0.8333, 0.0, 0.4883], ["C", 0.6667, 0.1667, 0.4883], ["C", 0.8333, 0.5, 0.4883], ["C", 0.0, 0.8333, 0.4883], ["C", 0.0, 0.3333, 0.4883], ["Si", 0.1667, 0.6667, 0.4459], ["Si", 0.3333, 0.0, 0.4459], ["Si", 0.1667, 0.1667, 0.4459], ["Si", 0.3333, 0.5, 0.4459], ["Si", 0.5, 0.8333, 0.4459], ["Si", 0.5, 0.3333, 0.4459], ["Si", 0.6667, 0.6667, 0.4459], ["Si", 0.8333, 0.0, 0.4459], ["Si", 0.6667, 0.1667, 0.4459], ["Si", 0.8333, 0.5, 0.4459], ["Si", 0.0, 0.8333, 0.4459], ["Si", 0.0, 0.3333, 0.4459], ["C", 1.0, 0.5, 0.4319], ["C", 0.1667, 0.8333, 0.4319], ["C", 0.0, 0.0, 0.4319], ["C", 0.1667, 0.3333, 0.4319], ["C", 0.3333, 0.6667, 0.4319], ["C", 0.3333, 0.1667, 0.4319], ["C", 0.5, 0.5, 0.4319], ["C", 0.6667, 0.8333, 0.4319], ["C", 0.5, 1.0, 0.4319], ["C", 0.6667, 0.3333, 0.4319], ["C", 0.8333, 0.6667, 0.4319], ["C", 0.8333, 0.1667, 0.4319], ["Si", 1.0, 0.5, 0.3893], ["Si", 0.1667, 0.8333, 0.3893], ["Si", 0.0, 0.0, 0.3893], ["Si", 0.1667, 0.3333, 0.3893], ["Si", 0.3333, 0.6667, 0.3893], ["Si", 0.3333, 0.1667, 0.3893], ["Si", 0.5, 0.5, 0.3893], ["Si", 0.6667, 0.8333, 0.3893], ["Si", 0.5, 1.0, 0.3893], ["Si", 0.6667, 0.3333, 0.3893], ["Si", 0.8333, 0.6667, 0.3893], ["Si", 0.8333, 0.1667, 0.3893], ["C", 0.1667, 0.6667, 0.3752], ["C", 0.3333, 0.0, 0.3752], ["C", 0.1667, 0.1667, 0.3752], ["C", 0.3333, 0.5, 0.3752], ["C", 0.5, 0.8333, 0.3752], ["C", 0.5, 0.3333, 0.3752], ["C", 0.6667, 0.6667, 0.3752], ["C", 0.8333, 0.0, 0.3752], ["C", 0.6667, 0.1667, 0.3752], ["C", 0.8333, 0.5, 0.3752], ["C", 0.0, 0.8333, 0.3752], ["C", 0.0, 0.3333, 0.3752], ["H", 0.1667, 0.6667, 0.3511], ["H", 0.3333, 0.0, 0.3511], ["H", 0.1667, 0.1667, 0.3511], ["H", 0.3333, 0.5, 0.3511], ["H", 0.5, 0.8333, 0.3511], ["H", 0.5, 0.3333, 0.3511], ["H", 0.6667, 0.6667, 0.3511], ["H", 0.8333, 0.0, 0.3511], ["H", 0.6667, 0.1667, 0.3511], ["H", 0.8333, 0.5, 0.3511], ["H", 0.0, 0.8333, 0.3511], ["H", 0.0, 0.3333, 0.3511], ["Si", 0.9998, 0.5054, 0.9989], ["Si", 0.1663, 0.8384, 0.0037], ["Si", 0.993, 0.998, 0.0013], ["Si", 0.1631, 0.3304, 0.9996], ["Si", 0.3307, 0.6664, 0.9994], ["Si", 0.3306, 0.1708, 0.0015], ["Si", 0.4985, 0.5052, 0.0012], ["Si", 0.6625, 0.8369, 0.998], ["Si", 0.497, 0.0053, 0.9995], ["Si", 0.6627, 0.3354, 0.0003], ["Si", 0.8355, 0.6703, 1.0], ["Si", 0.8314, 0.1697, 0.9987], ["C", 0.1657, 0.6684, 0.0142], ["C", 0.3331, 0.0054, 0.0151], ["C", 0.1623, 0.166, 0.0148], ["C", 0.3291, 0.4998, 0.0142], ["C", 0.4966, 0.8355, 0.0131], ["C", 0.4984, 0.3371, 0.0146], ["C", 0.668, 0.6719, 0.0134], ["C", 0.8276, 0.0016, 0.0138], ["C", 0.6649, 0.1696, 0.0138], ["C", 0.8321, 0.5016, 0.0136], ["C", 0.9975, 0.8341, 0.0157], ["C", 0.9994, 0.3373, 0.0129], ["Si", 0.1665, 0.6661, 0.0567], ["Si", 0.3338, 0.0012, 0.0571], ["Si", 0.1659, 0.1667, 0.0568], ["Si", 0.3323, 0.4999, 0.0565], ["Si", 0.4998, 0.8338, 0.0559], ["Si", 0.4999, 0.334, 0.0568], ["Si", 0.6673, 0.6682, 0.0562], ["Si", 0.8317, 0.0001, 0.0562], ["Si", 0.6665, 0.167, 0.0562], ["Si", 0.8332, 0.5, 0.0563], ["Si", 0.9991, 0.8332, 0.0573], ["Si", 0.9999, 0.3341, 0.0559], ["C", 0.1667, 0.5, 0.0706], ["C", 0.3333, 0.8333, 0.0706], ["C", 0.1667, 1.0, 0.0706], ["C", 0.3333, 0.3333, 0.0706], ["C", 0.5, 0.6667, 0.0706], ["C", 0.5, 0.1667, 0.0706], ["C", 0.6667, 0.5, 0.0706], ["C", 0.8333, 0.8333, 0.0706], ["C", 0.6667, 1.0, 0.0706], ["C", 0.8333, 0.3333, 0.0706], ["C", 0.0, 0.6667, 0.0706], ["C", 0.0, 0.1667, 0.0706], ["Si", 0.1667, 0.5, 0.1131], ["Si", 0.3333, 0.8333, 0.1131], ["Si", 0.1667, 1.0, 0.1131], ["Si", 0.3333, 0.3333, 0.1131], ["Si", 0.5, 0.6667, 0.1131], ["Si", 0.5, 0.1667, 0.1131], ["Si", 0.6667, 0.5, 0.1131], ["Si", 0.8333, 0.8333, 0.1131], ["Si", 0.6667, 1.0, 0.1131], ["Si", 0.8333, 0.3333, 0.1131], ["Si", 0.0, 0.6667, 0.1131], ["Si", 0.0, 0.1667, 0.1131], ["C", 0.1667, 0.6667, 0.1273], ["C", 0.3333, 0.0, 0.1273], ["C", 0.1667, 0.1667, 0.1273], ["C", 0.3333, 0.5, 0.1273], ["C", 0.5, 0.8333, 0.1273], ["C", 0.5, 0.3333, 0.1273], ["C", 0.6667, 0.6667, 0.1273], ["C", 0.8333, 0.0, 0.1273], ["C", 0.6667, 0.1667, 0.1273], ["C", 0.8333, 0.5, 0.1273], ["C", 0.0, 0.8333, 0.1273], ["C", 0.0, 0.3333, 0.1273], ["Si", 0.1667, 0.6667, 0.1697], ["Si", 0.3333, 0.0, 0.1697], ["Si", 0.1667, 0.1667, 0.1697], ["Si", 0.3333, 0.5, 0.1697], ["Si", 0.5, 0.8333, 0.1697], ["Si", 0.5, 0.3333, 0.1697], ["Si", 0.6667, 0.6667, 0.1697], ["Si", 0.8333, 0.0, 0.1697], ["Si", 0.6667, 0.1667, 0.1697], ["Si", 0.8333, 0.5, 0.1697], ["Si", 0.0, 0.8333, 0.1697], ["Si", 0.0, 0.3333, 0.1697], ["C", 1.0, 0.5, 0.1837], ["C", 0.1667, 0.8333, 0.1837], ["C", 0.0, 0.0, 0.1837], ["C", 0.1667, 0.3333, 0.1837], ["C", 0.3333, 0.6667, 0.1837], ["C", 0.3333, 0.1667, 0.1837], ["C", 0.5, 0.5, 0.1837], ["C", 0.6667, 0.8333, 0.1837], ["C", 0.5, 1.0, 0.1837], ["C", 0.6667, 0.3333, 0.1837], ["C", 0.8333, 0.6667, 0.1837], ["C", 0.8333, 0.1667, 0.1837], ["Si", 1.0, 0.5, 0.2262], ["Si", 0.1667, 0.8333, 0.2262], ["Si", 0.0, 0.0, 0.2262], ["Si", 0.1667, 0.3333, 0.2262], ["Si", 0.3333, 0.6667, 0.2262], ["Si", 0.3333, 0.1667, 0.2262], ["Si", 0.5, 0.5, 0.2262], ["Si", 0.6667, 0.8333, 0.2262], ["Si", 0.5, 1.0, 0.2262], ["Si", 0.6667, 0.3333, 0.2262], ["Si", 0.8333, 0.6667, 0.2262], ["Si", 0.8333, 0.1667, 0.2262], ["C", 0.1667, 0.6667, 0.2404], ["C", 0.3333, 0.0, 0.2404], ["C", 0.1667, 0.1667, 0.2404], ["C", 0.3333, 0.5, 0.2404], ["C", 0.5, 0.8333, 0.2404], ["C", 0.5, 0.3333, 0.2404], ["C", 0.6667, 0.6667, 0.2404], ["C", 0.8333, 0.0, 0.2404], ["C", 0.6667, 0.1667, 0.2404], ["C", 0.8333, 0.5, 0.2404], ["C", 0.0, 0.8333, 0.2404], ["C", 0.0, 0.3333, 0.2404], ["H", 0.1667, 0.6667, 0.2644], ["H", 0.3333, 0.0, 0.2644], ["H", 0.1667, 0.1667, 0.2644], ["H", 0.3333, 0.5, 0.2644], ["H", 0.5, 0.8333, 0.2644], ["H", 0.5, 0.3333, 0.2644], ["H", 0.6667, 0.6667, 0.2644], ["H", 0.8333, 0.0, 0.2644], ["H", 0.6667, 0.1667, 0.2644], ["H", 0.8333, 0.5, 0.2644], ["H", 0.0, 0.8333, 0.2644], ["H", 0.0, 0.3333, 0.2644], ["Sm", 0.526, 0.6731, 0.8593], ["O", 0.6912, 0.363, 0.6544], ["Nb", 0.0514, 0.7179, 0.9354], ["O", 0.2399, 0.1215, 0.779], ["Sm", 0.8475, 0.8626, 0.6786], ["O", 0.4981, 0.5173, 0.9647], ["Sm", 0.8913, 0.5661, 0.6823], ["O", 0.4842, 0.1985, 0.7014], ["O", 0.1117, 0.4563, 0.8438], ["Sm", 0.8821, 0.2645, 0.7479], ["O", 0.2316, 0.3634, 0.791], ["O", 0.2655, 0.7175, 0.7609], ["Nb", 0.4123, 0.8687, 0.8236], ["O", 0.6611, 0.8068, 0.7137], ["Sm", 0.8543, 0.8496, 0.7536], ["O", 0.0226, 0.8034, 0.854], ["O", 0.2133, 0.7815, 0.8196], ["Sm", 0.3951, 0.339, 0.6818], ["O", 0.8069, 0.1804, 0.7987], ["O", 0.9168, 0.7612, 0.7136], ["O", 0.8307, 0.685, 0.6513], ["Sm", 0.1304, 0.1088, 0.9335], ["O", 0.5636, 0.3138, 0.7894], ["Nb", 0.1775, 0.2462, 0.7559], ["O", 0.5065, 0.4105, 0.9163], ["O", 0.7312, 0.7017, 0.8828], ["O", 0.2824, 0.0804, 0.8407], ["Sm", 0.3242, 0.4747, 0.9317], ["Nb", 0.137, 0.7594, 0.7411], ["O", 0.7907, 0.5058, 0.8445], ["O", 0.3141, 0.1026, 0.9106], ["O", 0.3392, 0.6696, 0.6523], ["Sm", 0.7682, 0.3645, 0.8076], ["O", 0.4722, 0.9906, 0.7894], ["O", 0.0167, 0.7786, 0.7697], ["O", 0.0113, 0.0121, 0.6518], ["O", 0.2677, 0.9482, 0.7299], ["Sm", 0.1319, 0.4608, 0.6877], ["O", 0.4068, 0.6939, 0.8169], ["O", 0.1627, 0.2914, 0.8993], ["O", 0.8493, 0.6757, 0.9628], ["O", 0.6472, 0.8284, 0.9608], ["O", 0.5086, 0.0147, 0.6521], ["O", 0.0131, 0.5059, 0.652], ["Sm", 0.525, 0.8875, 0.7482], ["Sm", 0.6805, 0.1877, 0.6837], ["O", 0.9096, 0.9152, 0.8035], ["O", 0.4865, 0.0112, 0.9631], ["O", 0.4816, 0.676, 0.9082], ["O", 0.8339, 0.1815, 0.9625], ["O", 0.1608, 0.8377, 0.9669], ["Nb", 0.043, 0.2929, 0.8672], ["O", 0.1015, 0.6451, 0.7073], ["Sm", 0.6752, 0.6667, 0.934], ["Sm", 0.323, 0.9721, 0.6793], ["O", 0.3258, 0.155, 0.652], ["O", 0.9824, 0.9866, 0.9655], ["O", 0.4325, 0.8401, 0.7018], ["O", 0.448, 0.4644, 0.8473], ["O", 0.896, 0.2891, 0.8877], ["O", 0.217, 0.754, 0.9138], ["O", 0.191, 0.3425, 0.655], ["O", 0.6451, 0.116, 0.7363], ["Nb", 0.4902, 0.7194, 0.6833], ["O", 0.6527, 0.3345, 0.9631], ["Sm", 0.4543, 0.8444, 0.9321], ["O", 0.03, 0.8568, 0.9134], ["O", 0.6515, 0.8251, 0.6522], ["O", 0.5136, 0.5269, 0.6533], ["O", 0.3278, 0.6585, 0.9622], ["O", 0.8899, 0.5624, 0.908], ["O", 0.1512, 0.8216, 0.652], ["Sm", 0.3794, 0.2917, 0.8179], ["O", 0.6122, 0.2004, 0.9107], ["O", 0.9527, 0.4576, 0.7785], ["O", 0.6934, 0.8949, 0.7765], ["Nb", 0.8667, 0.6494, 0.8722], ["O", 0.8764, 0.3663, 0.706], ["O", 0.8285, 0.1602, 0.6541], ["Sm", 0.1167, 0.9264, 0.8095], ["Nb", 0.799, 0.0074, 0.8123], ["O", 0.1656, 0.3166, 0.9627], ["O", 0.6519, 0.9095, 0.8388], ["Sm", 0.2395, 0.9319, 0.8779], ["O", 0.3301, 0.2845, 0.7308], ["O", 0.9637, 0.1287, 0.8427], ["O", 0.978, 0.0908, 0.7496], ["O", 0.1166, 0.3681, 0.7357], ["O", 0.423, 0.8994, 0.8658], ["O", 0.3744, 0.5442, 0.7019], ["Nb", 0.4887, 0.2409, 0.9308], ["Sm", 0.4504, 0.1641, 0.7502], ["O", 0.3311, 0.1797, 0.9645], ["Sm", 0.1775, 0.5434, 0.7976], ["Sm", 0.828, 0.3279, 0.9316], ["O", 0.9992, 0.524, 0.9612]]}, "structure_after_r2scan": {"lattice_angstrom": [[9.228, 5.328, 0.0], [-9.228, 5.328, 0.0], [0.0, 0.0, 44.518]], "sites_fractional": [["Si", 0.0052, 0.4986, 0.6146], ["Si", 0.1603, 0.8276, 0.6146], ["Si", 0.0066, 0.0052, 0.6146], ["Si", 0.1733, 0.3329, 0.6167], ["Si", 0.3339, 0.6672, 0.6146], ["Si", 0.3316, 0.1615, 0.615], ["Si", 0.5043, 0.5081, 0.6159], ["Si", 0.6665, 0.8344, 0.6143], ["Si", 0.5024, 0.0027, 0.6145], ["Si", 0.6713, 0.3388, 0.6174], ["Si", 0.8346, 0.6726, 0.614], ["Si", 0.8374, 0.166, 0.6172], ["C", 0.1682, 0.6658, 0.6007], ["C", 0.3321, 0.9964, 0.6011], ["C", 0.1711, 0.1693, 0.6006], ["C", 0.3357, 0.5016, 0.6015], ["C", 0.5008, 0.8347, 0.6012], ["C", 0.5016, 0.3357, 0.6035], ["C", 0.6677, 0.6692, 0.6005], ["C", 0.8348, 0.0001, 0.6017], ["C", 0.6709, 0.1712, 0.6024], ["C", 0.8372, 0.5035, 0.6022], ["C", 0.0004, 0.8358, 0.6002], ["C", 0.0041, 0.3313, 0.6021], ["Si", 0.1671, 0.6664, 0.5587], ["Si", 0.3327, 0.9991, 0.5589], ["Si", 0.1674, 0.1674, 0.5588], ["Si", 0.3334, 0.4998, 0.5592], ["Si", 0.5, 0.8334, 0.5588], ["Si", 0.5002, 0.3338, 0.5598], ["Si", 0.6666, 0.6671, 0.5585], ["Si", 0.8334, 1.0, 0.5592], ["Si", 0.6678, 0.168, 0.5596], ["Si", 0.8338, 0.5003, 0.5593], ["Si", 1.0, 0.8338, 0.5585], ["Si", 0.0008, 0.3324, 0.5595], ["C", 0.1667, 0.5, 0.545], ["C", 0.3333, 0.8333, 0.545], ["C", 0.1667, 1.0, 0.545], ["C", 0.3333, 0.3333, 0.545], ["C", 0.5, 0.6667, 0.545], ["C", 0.5, 0.1667, 0.545], ["C", 0.6667, 0.5, 0.545], ["C", 0.8333, 0.8333, 0.545], ["C", 0.6667, 1.0, 0.545], ["C", 0.8333, 0.3333, 0.545], ["C", 0.0, 0.6667, 0.545], ["C", 0.0, 0.1667, 0.545], ["Si", 0.1667, 0.5, 0.5025], ["Si", 0.3333, 0.8333, 0.5025], ["Si", 0.1667, 1.0, 0.5025], ["Si", 0.3333, 0.3333, 0.5025], ["Si", 0.5, 0.6667, 0.5025], ["Si", 0.5, 0.1667, 0.5025], ["Si", 0.6667, 0.5, 0.5025], ["Si", 0.8333, 0.8333, 0.5025], ["Si", 0.6667, 1.0, 0.5025], ["Si", 0.8333, 0.3333, 0.5025], ["Si", 0.0, 0.6667, 0.5025], ["Si", 0.0, 0.1667, 0.5025], ["C", 0.1667, 0.6667, 0.4883], ["C", 0.3333, 0.0, 0.4883], ["C", 0.1667, 0.1667, 0.4883], ["C", 0.3333, 0.5, 0.4883], ["C", 0.5, 0.8333, 0.4883], ["C", 0.5, 0.3333, 0.4883], ["C", 0.6667, 0.6667, 0.4883], ["C", 0.8333, 0.0, 0.4883], ["C", 0.6667, 0.1667, 0.4883], ["C", 0.8333, 0.5, 0.4883], ["C", 0.0, 0.8333, 0.4883], ["C", 0.0, 0.3333, 0.4883], ["Si", 0.1667, 0.6667, 0.4459], ["Si", 0.3333, 0.0, 0.4459], ["Si", 0.1667, 0.1667, 0.4459], ["Si", 0.3333, 0.5, 0.4459], ["Si", 0.5, 0.8333, 0.4459], ["Si", 0.5, 0.3333, 0.4459], ["Si", 0.6667, 0.6667, 0.4459], ["Si", 0.8333, 0.0, 0.4459], ["Si", 0.6667, 0.1667, 0.4459], ["Si", 0.8333, 0.5, 0.4459], ["Si", 0.0, 0.8333, 0.4459], ["Si", 0.0, 0.3333, 0.4459], ["C", 1.0, 0.5, 0.4319], ["C", 0.1667, 0.8333, 0.4319], ["C", 0.0, 0.0, 0.4319], ["C", 0.1667, 0.3333, 0.4319], ["C", 0.3333, 0.6667, 0.4319], ["C", 0.3333, 0.1667, 0.4319], ["C", 0.5, 0.5, 0.4319], ["C", 0.6667, 0.8333, 0.4319], ["C", 0.5, 1.0, 0.4319], ["C", 0.6667, 0.3333, 0.4319], ["C", 0.8333, 0.6667, 0.4319], ["C", 0.8333, 0.1667, 0.4319], ["Si", 1.0, 0.5, 0.3893], ["Si", 0.1667, 0.8333, 0.3893], ["Si", 0.0, 0.0, 0.3893], ["Si", 0.1667, 0.3333, 0.3893], ["Si", 0.3333, 0.6667, 0.3893], ["Si", 0.3333, 0.1667, 0.3893], ["Si", 0.5, 0.5, 0.3893], ["Si", 0.6667, 0.8333, 0.3893], ["Si", 0.5, 1.0, 0.3893], ["Si", 0.6667, 0.3333, 0.3893], ["Si", 0.8333, 0.6667, 0.3893], ["Si", 0.8333, 0.1667, 0.3893], ["C", 0.1667, 0.6667, 0.3752], ["C", 0.3333, 0.0, 0.3752], ["C", 0.1667, 0.1667, 0.3752], ["C", 0.3333, 0.5, 0.3752], ["C", 0.5, 0.8333, 0.3752], ["C", 0.5, 0.3333, 0.3752], ["C", 0.6667, 0.6667, 0.3752], ["C", 0.8333, 0.0, 0.3752], ["C", 0.6667, 0.1667, 0.3752], ["C", 0.8333, 0.5, 0.3752], ["C", 0.0, 0.8333, 0.3752], ["C", 0.0, 0.3333, 0.3752], ["H", 0.1667, 0.6667, 0.3511], ["H", 0.3333, 0.0, 0.3511], ["H", 0.1667, 0.1667, 0.3511], ["H", 0.3333, 0.5, 0.3511], ["H", 0.5, 0.8333, 0.3511], ["H", 0.5, 0.3333, 0.3511], ["H", 0.6667, 0.6667, 0.3511], ["H", 0.8333, 0.0, 0.3511], ["H", 0.6667, 0.1667, 0.3511], ["H", 0.8333, 0.5, 0.3511], ["H", 0.0, 0.8333, 0.3511], ["H", 0.0, 0.3333, 0.3511], ["Si", 0.9978, 0.4978, 0.9999], ["Si", 0.1658, 0.8329, 0.003], ["Si", 0.9898, 0.9919, 0.0006], ["Si", 0.1644, 0.3265, 0.999], ["Si", 0.3294, 0.6615, 0.9995], ["Si", 0.3283, 0.1642, 0.0024], ["Si", 0.5023, 0.5028, 0.9991], ["Si", 0.6605, 0.839, 0.9998], ["Si", 0.4968, 0.0029, 0.0007], ["Si", 0.6625, 0.3293, 0.9997], ["Si", 0.8361, 0.6645, 0.0011], ["Si", 0.832, 0.1651, 0.9996], ["C", 0.1642, 0.6636, 0.0143], ["C", 0.331, 0.9996, 0.0156], ["C", 0.1598, 0.1606, 0.0144], ["C", 0.332, 0.4962, 0.0133], ["C", 0.4933, 0.8325, 0.014], ["C", 0.4985, 0.3337, 0.0137], ["C", 0.6687, 0.6708, 0.0129], ["C", 0.8289, 0.9992, 0.0146], ["C", 0.6657, 0.1662, 0.0143], ["C", 0.8301, 0.4953, 0.014], ["C", 0.9984, 0.8311, 0.0154], ["C", 0.0004, 0.3329, 0.0132], ["Si", 0.1663, 0.6655, 0.0567], ["Si", 0.333, 0.9998, 0.0573], ["Si", 0.1649, 0.1654, 0.0567], ["Si", 0.333, 0.499, 0.056], ["Si", 0.4988, 0.8332, 0.0564], ["Si", 0.5001, 0.3338, 0.0564], ["Si", 0.6672, 0.6678, 0.0561], ["Si", 0.8323, 0.9998, 0.0566], ["Si", 0.6667, 0.1666, 0.0565], ["Si", 0.8325, 0.4985, 0.0565], ["Si", 0.9995, 0.8331, 0.0572], ["Si", 0.0004, 0.3335, 0.056], ["C", 0.1667, 0.5, 0.0706], ["C", 0.3333, 0.8333, 0.0706], ["C", 0.1667, 1.0, 0.0706], ["C", 0.3333, 0.3333, 0.0706], ["C", 0.5, 0.6667, 0.0706], ["C", 0.5, 0.1667, 0.0706], ["C", 0.6667, 0.5, 0.0706], ["C", 0.8333, 0.8333, 0.0706], ["C", 0.6667, 1.0, 0.0706], ["C", 0.8333, 0.3333, 0.0706], ["C", 0.0, 0.6667, 0.0706], ["C", 0.0, 0.1667, 0.0706], ["Si", 0.1667, 0.5, 0.1131], ["Si", 0.3333, 0.8333, 0.1131], ["Si", 0.1667, 1.0, 0.1131], ["Si", 0.3333, 0.3333, 0.1131], ["Si", 0.5, 0.6667, 0.1131], ["Si", 0.5, 0.1667, 0.1131], ["Si", 0.6667, 0.5, 0.1131], ["Si", 0.8333, 0.8333, 0.1131], ["Si", 0.6667, 1.0, 0.1131], ["Si", 0.8333, 0.3333, 0.1131], ["Si", 0.0, 0.6667, 0.1131], ["Si", 0.0, 0.1667, 0.1131], ["C", 0.1667, 0.6667, 0.1273], ["C", 0.3333, 0.0, 0.1273], ["C", 0.1667, 0.1667, 0.1273], ["C", 0.3333, 0.5, 0.1273], ["C", 0.5, 0.8333, 0.1273], ["C", 0.5, 0.3333, 0.1273], ["C", 0.6667, 0.6667, 0.1273], ["C", 0.8333, 0.0, 0.1273], ["C", 0.6667, 0.1667, 0.1273], ["C", 0.8333, 0.5, 0.1273], ["C", 0.0, 0.8333, 0.1273], ["C", 0.0, 0.3333, 0.1273], ["Si", 0.1667, 0.6667, 0.1697], ["Si", 0.3333, 0.0, 0.1697], ["Si", 0.1667, 0.1667, 0.1697], ["Si", 0.3333, 0.5, 0.1697], ["Si", 0.5, 0.8333, 0.1697], ["Si", 0.5, 0.3333, 0.1697], ["Si", 0.6667, 0.6667, 0.1697], ["Si", 0.8333, 0.0, 0.1697], ["Si", 0.6667, 0.1667, 0.1697], ["Si", 0.8333, 0.5, 0.1697], ["Si", 0.0, 0.8333, 0.1697], ["Si", 0.0, 0.3333, 0.1697], ["C", 1.0, 0.5, 0.1837], ["C", 0.1667, 0.8333, 0.1837], ["C", 0.0, 0.0, 0.1837], ["C", 0.1667, 0.3333, 0.1837], ["C", 0.3333, 0.6667, 0.1837], ["C", 0.3333, 0.1667, 0.1837], ["C", 0.5, 0.5, 0.1837], ["C", 0.6667, 0.8333, 0.1837], ["C", 0.5, 1.0, 0.1837], ["C", 0.6667, 0.3333, 0.1837], ["C", 0.8333, 0.6667, 0.1837], ["C", 0.8333, 0.1667, 0.1837], ["Si", 1.0, 0.5, 0.2262], ["Si", 0.1667, 0.8333, 0.2262], ["Si", 0.0, 0.0, 0.2262], ["Si", 0.1667, 0.3333, 0.2262], ["Si", 0.3333, 0.6667, 0.2262], ["Si", 0.3333, 0.1667, 0.2262], ["Si", 0.5, 0.5, 0.2262], ["Si", 0.6667, 0.8333, 0.2262], ["Si", 0.5, 1.0, 0.2262], ["Si", 0.6667, 0.3333, 0.2262], ["Si", 0.8333, 0.6667, 0.2262], ["Si", 0.8333, 0.1667, 0.2262], ["C", 0.1667, 0.6667, 0.2404], ["C", 0.3333, 0.0, 0.2404], ["C", 0.1667, 0.1667, 0.2404], ["C", 0.3333, 0.5, 0.2404], ["C", 0.5, 0.8333, 0.2404], ["C", 0.5, 0.3333, 0.2404], ["C", 0.6667, 0.6667, 0.2404], ["C", 0.8333, 0.0, 0.2404], ["C", 0.6667, 0.1667, 0.2404], ["C", 0.8333, 0.5, 0.2404], ["C", 0.0, 0.8333, 0.2404], ["C", 0.0, 0.3333, 0.2404], ["H", 0.1667, 0.6667, 0.2644], ["H", 0.3333, 0.0, 0.2644], ["H", 0.1667, 0.1667, 0.2644], ["H", 0.3333, 0.5, 0.2644], ["H", 0.5, 0.8333, 0.2644], ["H", 0.5, 0.3333, 0.2644], ["H", 0.6667, 0.6667, 0.2644], ["H", 0.8333, 0.0, 0.2644], ["H", 0.6667, 0.1667, 0.2644], ["H", 0.8333, 0.5, 0.2644], ["H", 0.0, 0.8333, 0.2644], ["H", 0.0, 0.3333, 0.2644], ["Sm", 0.5161, 0.6677, 0.8619], ["O", 0.6833, 0.3545, 0.6547], ["Nb", 0.0338, 0.6855, 0.9377], ["O", 0.2516, 0.1143, 0.7834], ["Sm", 0.8587, 0.8679, 0.6794], ["O", 0.5192, 0.5219, 0.9623], ["Sm", 0.892, 0.5581, 0.6812], ["O", 0.486, 0.1906, 0.7031], ["O", 0.0626, 0.425, 0.8409], ["Sm", 0.8749, 0.2437, 0.7511], ["O", 0.2445, 0.3492, 0.7944], ["O", 0.2547, 0.6989, 0.7599], ["Nb", 0.417, 0.8537, 0.8233], ["O", 0.6547, 0.7764, 0.7144], ["Sm", 0.8401, 0.8166, 0.7547], ["O", 0.9984, 0.7478, 0.8524], ["O", 0.2179, 0.7718, 0.8216], ["Sm", 0.4023, 0.331, 0.6816], ["O", 0.8222, 0.1694, 0.8023], ["O", 0.94, 0.7593, 0.714], ["O", 0.8283, 0.6845, 0.6509], ["Sm", 0.1397, 0.0884, 0.9325], ["O", 0.5778, 0.3062, 0.7951], ["Nb", 0.1823, 0.2292, 0.7593], ["O", 0.4332, 0.3151, 0.9164], ["O", 0.7283, 0.7057, 0.8845], ["O", 0.274, 0.0597, 0.8461], ["Sm", 0.3323, 0.4592, 0.9291], ["Nb", 0.1293, 0.7481, 0.7404], ["O", 0.725, 0.4759, 0.8507], ["O", 0.3124, 0.0164, 0.9174], ["O", 0.3398, 0.6661, 0.652], ["Sm", 0.7858, 0.3542, 0.8167], ["O", 0.4717, 0.9813, 0.7908], ["O", 0.0117, 0.7571, 0.7711], ["O", 0.0194, 0.0157, 0.6507], ["O", 0.2719, 0.9363, 0.7328], ["Sm", 0.1265, 0.4419, 0.6887], ["O", 0.4177, 0.6887, 0.8111], ["O", 0.1347, 0.2646, 0.8994], ["O", 0.8538, 0.6622, 0.9642], ["O", 0.6441, 0.8478, 0.9631], ["O", 0.5041, 0.0068, 0.6511], ["O", 0.0147, 0.4956, 0.6512], ["Sm", 0.5102, 0.8582, 0.7482], ["Sm", 0.6768, 0.1698, 0.6843], ["O", 0.874, 0.858, 0.8064], ["O", 0.4886, 0.0166, 0.9642], ["O", 0.4936, 0.6814, 0.911], ["O", 0.8336, 0.1669, 0.9635], ["O", 0.1597, 0.8246, 0.9657], ["Nb", 0.0375, 0.2664, 0.8638], ["O", 0.1149, 0.6461, 0.7052], ["Sm", 0.7113, 0.7205, 0.9373], ["Sm", 0.3139, 0.9511, 0.68], ["O", 0.3241, 0.1434, 0.6516], ["O", 0.9689, 0.9688, 0.9642], ["O", 0.4459, 0.8357, 0.6994], ["O", 0.3707, 0.441, 0.8555], ["O", 0.8697, 0.2295, 0.8808], ["O", 0.1831, 0.6949, 0.9139], ["O", 0.1942, 0.3356, 0.6536], ["O", 0.6386, 0.095, 0.7367], ["Nb", 0.4912, 0.7024, 0.6815], ["O", 0.6516, 0.3181, 0.9621], ["Sm", 0.4325, 0.8391, 0.9312], ["O", 0.0022, 0.8146, 0.9121], ["O", 0.6555, 0.8252, 0.6521], ["O", 0.5133, 0.5325, 0.6531], ["O", 0.3265, 0.6523, 0.9628], ["O", 0.8722, 0.5301, 0.909], ["O", 0.1385, 0.8086, 0.6508], ["Sm", 0.3857, 0.2812, 0.8255], ["O", 0.6083, 0.1652, 0.9099], ["O", 0.9412, 0.4448, 0.7798], ["O", 0.7035, 0.9051, 0.7758], ["Nb", 0.8423, 0.6247, 0.8756], ["O", 0.881, 0.3557, 0.7074], ["O", 0.8382, 0.1594, 0.6536], ["Sm", 0.105, 0.9121, 0.8116], ["Nb", 0.8008, 0.9878, 0.8133], ["O", 0.1681, 0.3095, 0.9624], ["O", 0.6461, 0.9059, 0.8384], ["Sm", 0.219, 0.8742, 0.8773], ["O", 0.3258, 0.2697, 0.7321], ["O", 0.9889, 0.1029, 0.839], ["O", 0.9881, 0.0661, 0.7522], ["O", 0.1194, 0.357, 0.7422], ["O", 0.4147, 0.8462, 0.8674], ["O", 0.3729, 0.5328, 0.7025], ["Nb", 0.4821, 0.1889, 0.934], ["Sm", 0.4606, 0.157, 0.754], ["O", 0.324, 0.1586, 0.9658], ["Sm", 0.1741, 0.5198, 0.796], ["Sm", 0.8321, 0.3015, 0.9286], ["O", 0.9931, 0.5058, 0.962]]}, "definitions": "The barrier for holes is the channel's valence edge less the insulator's, and that for electrons is the insulator's conduction edge less the channel's. By our own rule, the glass's valence edge passes over one filled level for every 20 anions, which in oxides usually puts it 0.2 to 0.7 eV under the highest, and with nitrogen can put it further. Its conduction edge passes over up to as many empty levels that are spread over fewer than ten atoms.", "run_times": ["r²SCAN and HSE06 on the channel's crystal in our DFT code (8 atoms): 8 s on 16 vCPUs (Intel Xeon).", "melt, quench and vibrations of the glass with PET-MAD, 6 runs (95 atoms): 2,011 to 2,158 s each on 4 vCPUs (AMD EPYC).", "r²SCAN relaxation of the glass in our DFT code, 6 runs (95 atoms): 299 to 763 s each on 16 vCPUs (Intel Xeon).", "levels of the glass in our DFT code, once with HSE06 and twice with dielectric-dependent PBE0, 6 runs (95 atoms): 316 to 429 s each on 16 vCPUs (Intel Xeon).", "melt and quench of the insulator on the channel with PET-MAD, 10 runs (264 atoms): 1,079 to 1,753 s each on 16 vCPUs (AMD EPYC, Intel Xeon).", "r²SCAN relaxation of the stack in our DFT code, 10 runs (360 atoms): 222 to 527 s each on 16 vCPUs (Intel Xeon)."]}